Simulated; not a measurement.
{"formula": "Co3CdN", "space_group": "Pm-3m", "property": "Bader charges", "method": {"name": "r²SCAN, with Bader's analysis of the density", "program": "our DFT code", "known_error": "In our tests on over 100 crystals, our DFT code's and VASP's mean charges of an element differed by 0.01 e in the median, and by about 0.3 e at most, in perchlorates, where our DFT code's match a calculation with all the electrons."}, "notes": ["A Bader charge is not an oxidation state: in a salt it's usually smaller, and in an alloy it also counts how the atoms share the space.", "Our own script averages the atoms' charges, and gives any maximum of the density on a bond between two like atoms of a non-metal or metalloid to those atoms.", "Electrons between the atoms, as in an electride, count as an atom's unless the density has a maximum there.", "The remaining notes are on the crystal's structure and ground state.", "r²SCAN can give a metal moments that are too large, or that the real one lacks, and can choose the wrong order.", "r²SCAN puts the magnetic metals Cr, Fe and Co too low in energy beside many of their compounds, so this crystal's energy above the hull may be too high."], "values": {"mean_charges_e": {"Co": 0.4, "Cd": 0.17, "N": -1.38}, "mean_basin_volumes_Å3": {"Co": 10.7, "Cd": 15.3, "N": 8.3}}, "structure": {"cell": {"a": 3.822}, "sites": [["Co", "3c", 0, 0.5, 0.5], ["Cd", "1a", 0, 0, 0], ["N", "1b", 0.5, 0.5, 0.5]], "relaxed_in": "r²SCAN", "starting_structure": "a measured one from the Crystallography Open Database"}, "ground_state": {"method": "r²SCAN", "program": "our DFT code", "energy_above_hull_meV_per_atom": 77, "magnetic_order": "ferromagnetic"}, "run_times": {"this_property": ["Our DFT code, r²SCAN single point with Bader charges (5 atoms, 1,458 k-points, spin-polarised): 22 s on 4 vCPUs (AMD EPYC)."]}}